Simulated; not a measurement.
{"formula": "AgAl", "space_group": "P4/nmm", "property": "plasma frequency and Fermi velocity", "method": {"name": "r²SCAN", "program": "The DFT code and BoltzTraP2 26.3.1", "known_error": "In our tests on 28 metals, its plasma frequencies missed the measured ones by 13% in the median and were mostly too high, most of all in the magnets Fe and FeSn, at 1.7 and 2.6 times the measured."}, "notes": ["BoltzTraP2 interpolated the bands from 288 irreducible k-points. The sums over the Fermi surface are at 300 K, without spin–orbit coupling. The plasma frequency is Drude's, unscreened. All electrons are taken to have one mean free path λ, which isn't calculated. Correlations that make electrons heavier are left out."], "values": {"plasma_frequency_eV": 7.15, "rms_fermi_velocity_1e5_m_per_s": 11.6, "resistivity_times_mean_free_path_1e-16_ohm_m2": 11.7, "lowest_plasma_frequency_eV": 6.3, "highest_plasma_frequency_eV": 7.54, "resistivity_times_mean_free_path_along_best_axis_1e-16_ohm_m2": 10.8, "resistivity_times_mean_free_path_along_worst_axis_1e-16_ohm_m2": 14.1}, "structure": {"origin_choice": 2, "cell": {"a": 3.447, "c": 5.548}, "sites": [["Ag", "2c", 0.25, 0.25, 0.142], ["Al", "2c", 0.25, 0.25, 0.6339]], "relaxed_in": "r²SCAN", "starting_structure": "a calculated one from the Alexandria database"}, "ground_state": {"method": "r²SCAN", "program": "dft", "energy_above_hull_meV_per_atom": 17, "magnetic_order": "none"}, "notes_on_the_results": {"notes": ["The plasma frequency is 7.54 eV in the ab plane and 6.30 along c, with a root mean square of 7.15. On their own k-mesh, these sums have 0.24 states per eV and atom at the Fermi level.", "The resistivity times λ is 10.8 × 10⁻¹⁶ Ω m² in the ab plane and 14.1 along c, with a harmonic mean of 11.7.", "The remaining notes are on the crystal's structure and ground state.", "Another structure of this formula, one from Alexandria in space group Pmmn, lies 17 meV per atom below the crystal."]}, "run_times": {"this_property": ["r²SCAN single point with band energies, 3 runs (4 atoms, 640 k-points): from 6 s (bands at 126 k-points) to 19 s (bands at 320 k-points) on 4 vCPUs (Intel Xeon), summing to 33 s.", "BoltzTraP2, band interpolation and Boltzmann transport, 2 runs (4 atoms, 4 bands): 8 s (288 irreducible k-points) and 9 s (126 irreducible k-points) on 4 vCPUs (AMD EPYC).", "Together these used 3.3 vCPU-minutes."]}}